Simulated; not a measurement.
{"formula": "Ba2LaPt", "space_group": "P4/nmm", "property": "plasma frequency and Fermi velocity", "method": {"name": "r²SCAN", "program": "The DFT code and BoltzTraP2 26.3.1", "known_error": "In our tests on 28 metals, its plasma frequencies missed the measured ones by 13% in the median and were mostly too high, most of all in the magnets Fe and FeSn, at 1.7 and 2.6 times the measured."}, "notes": ["BoltzTraP2 interpolated the bands from 162 irreducible k-points. The sums over the Fermi surface are at 300 K, without spin–orbit coupling. The plasma frequency is Drude's, unscreened. All electrons are taken to have one mean free path λ, which isn't calculated. Correlations that make electrons heavier are left out.", "These are the figures of the magnetic order that is given, and can change much with that order.", "The remaining notes are on the crystal's structure and ground state.", "r²SCAN can give a metal moments that are too large, or that the real one lacks, and can choose the wrong order."], "structure": {"origin_choice": 2, "cell": {"a": 4.262, "c": 20.261}, "sites": [["Ba", "2c", 0.25, 0.25, 0.0885], ["Ba", "2c", 0.25, 0.25, 0.7308], ["La", "2c", 0.25, 0.25, 0.4332], ["Pt", "2c", 0.25, 0.25, 0.5775]], "relaxed_in": "r²SCAN", "starting_structure": "a calculated one from the Alexandria database"}, "values": {"plasma_frequency_eV": 1.61, "rms_fermi_velocity_1e5_m_per_s": 2.91, "resistivity_times_mean_free_path_1e-16_ohm_m2": 61.4, "lowest_plasma_frequency_eV": 0.56, "highest_plasma_frequency_eV": 1.93, "resistivity_times_mean_free_path_along_best_axis_1e-16_ohm_m2": 43.6, "resistivity_times_mean_free_path_along_worst_axis_1e-16_ohm_m2": 337, "spin_polarisation_of_current_percent": 2}, "ground_state": {"method": "r²SCAN", "program": "dft", "energy_above_hull_meV_per_atom": 4, "magnetic_order": "ferromagnetic"}, "notes_on_the_results": {"notes": ["The plasma frequency is 1.93 eV in the ab plane and 0.56 along c, with a root mean square of 1.61.", "The resistivity times λ is 43.6 × 10⁻¹⁶ Ω m² in the ab plane and 337 along c, with a harmonic mean of 61.4.", "The mean plasma frequency is 1.15 eV for the majority spin and 1.13 eV for the minority spin, which add in squares. In these sums the two spins have 0.31 and 0.23 states per eV and atom, with root-mean-square velocities of 2.74 and 3.12 × 10⁵ m/s. With one relaxation time, the current's spin polarisation is 2%, in favour of the majority spin."]}, "run_times": {"this_property": ["r²SCAN single point with band energies, 5 runs (8 atoms, 256 k-points, spin-polarised): from 62 s (bands at 77 k-points) to 2.0 min (bands at 320 k-points) on 16 vCPUs (AMD EPYC), summing to 7.0 min.", "BoltzTraP2, band interpolation and Boltzmann transport, 3 runs (8 atoms, 16 bands): from 3 s (162 irreducible k-points) to 4 s (77 irreducible k-points) on 4 vCPUs (AMD EPYC), summing to 11 s.", "Together these used 1.9 vCPU-hours."]}}